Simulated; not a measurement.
{"formula": "ZnC3N2H10Te", "space_group": "Pbcm", "property": "a calculation that gave no result", "of": {"calculation": "a search for hops in a learned potential", "settings": {"ion": "H", "by": "interstitial", "charge": 1}}, "method": {"name": "a search for hops in a learned potential, for the crystal as relaxed in r²SCAN+rVV10", "program": "UPET 0.3.1, and the DFT code"}, "notes": ["The remaining notes are on the crystal's structure and ground state.", "The gap in r²SCAN+rVV10 is typically 20 to 30% too narrow, by our tests."], "structure": {"cell": {"a": 9.835, "b": 6.961, "c": 10.195}, "sites": [["N", "8e", 0.2053, 0.0432, 0.108], ["H", "4d", 0.3893, 0.2523, 0.25], ["H", "4d", 0.4812, 0.578, 0.25], ["H", "8e", 0.1765, 0.4966, 0.5151], ["H", "8e", 0.1846, 0.1868, 0.1163], ["H", "8e", 0.3705, 0.6436, 0.6204], ["H", "8e", 0.4078, 0.0752, 0.0399], ["Zn", "4d", 0.0881, 0.9063, 0.25], ["C", "4d", 0.4082, 0.097, 0.25], ["C", "8e", 0.353, 0.0119, 0.1231], ["Te", "4d", 0.154, 0.5469, 0.25]], "relaxed_in": "r²SCAN+rVV10", "starting_structure": "a measured one from the Crystallography Open Database"}, "ground_state": {"method": "r²SCAN+rVV10", "program": "dft", "energy_above_hull_meV_per_atom": 51, "magnetic_order": "none"}, "notes_on_the_results": {"notes": ["No barrier is given for interstitial H⁺, since the search in the learned potential failed to reach the saddle of a hop that may decide the barrier, and a second search, in PET-OMat, gave no sound path either. So DFT had no sound path to calculate. The search ran in the learned potential PET-MAD, in a supercell of 136 atoms that repeats every 12.0 Å, with the crystal's lattice held. The interstitial and its saddles were then relaxed again in a cell of 272 atoms (13.9 Å), whose energies are given. The potential has no notion of charge. The interstitial can rest in several forms. Form A is at (0.12, 0.02, 0.13), with 1 N at 1.03 Å, 1 C at 2.15 Å and 2 H at 1.66 Å. Form B, which is 0.21 eV higher, is at (0.23, 0.51, 0.16), with 1 Te at 1.66 Å and 1 H at 2.00 Å. Form C, which is 0.23 eV higher, is spread out, with 3 H atoms off their sites in place of 2, whose sites span 2.40 Å. Form D, which is 0.23 eV higher, is a pair of H atoms 4.46 Å apart that share one H6 site. Form E is 0.42 eV higher and F is 0.40 eV higher. Energies are counted from the interstitial's lowest form. The interstitial's lowest hops are one from form C to form C, in which 5 atoms move, but not in step, by 2.32, 0.85, 0.85, 0.78 and 0.78 Å, with its saddle at 0.56 eV; one from form A to form D, in which 2 atoms move, but not in step, by 2.03 and 0.81 Å, at 1.00 eV. Of 160 candidate hops, 3 were followed to a saddle, and 1 of those proved to be several hops in a row. Halfway along, and roughly relaxed by the potential in the smaller cell, 4 hops whose saddles weren't reached lie at 0.29 eV, 0.32 eV, 0.46 eV and 1.59 eV. The search broke down there, so that is no result. 2 of their bands had their highest images at 0.90 eV and 3.96 eV when given up, which is no result either. The search was then repeated with PET-OMat as the potential. As the potential relaxes them, without DFT, the hops that it followed to a saddle cross the crystal along b at 0.73 eV, which is at best an upper limit. That figure doesn't count as a value. Halfway along, and roughly relaxed by the potential in the smaller cell, 2 hops whose saddles weren't reached lie at 0.36 eV and 0.43 eV. The search broke down there, so that is no result. Every barrier, place, length and energy here, but the perfect crystal's, comes from structures that the learned potential relaxed and DFT didn't. Fixed settings of the search for hops, unless a run says otherwise: BFGS relaxes the defect's forms to 0.015 eV/Å or for 150 steps, whichever comes first. Each hop is first relaxed halfway along, in up to 5 of the roomiest ways past the atoms in between. Only hops that may bear on a barrier, and a few more, get a band, by one of those ways. Another way gets one only if its middle lies below that band's top, so a lower way can be missed. A band starts with 5 to 9 images between its ends, and has springs of 1 eV/Å² and the improved tangent. FIRE moves it to 0.3 eV/Å or for 25 steps, and then, with its top image climbing and looser limits for the others, to 0.04 eV/Å or for 80 steps. A band that passes a resting place is split there. A top image that hasn't settled is then moved on its own, by BFGS. A hop is given up if its ends relax to other places, if over 0.12 eV/Å is left on its top image, or if an atom jumps over 2.2 Å between images. In a larger cell BFGS relaxes each form and saddle to 0.01 eV/Å or for 110 steps, with a saddle kept from moving along its unstable mode, or along its band if none is found. It counts as lost there if its fastest atom's distance to one of its 4 nearest neighbours changes by over 0.3 Å. Any band still running 120 minutes into the search is stopped, and so is any relaxation at 180 minutes. Fixed settings of the denser bands in PET-MAD: up to 12 hops that still have no saddle, and may decide the easiest path or the barrier that was asked for, get such bands from two starts, and keep the lower. Those have 7 to 35 images between their ends, whatever number the run has set, and springs of 5 eV/Å². FIRE moves them whole for up to 250 steps, and only then do their top images climb, by BFGS. They are given up 220 minutes into the search, and in this potential the search's other two limits on time are 180 minutes longer than usual. Within one search, any second potential only recalculates the energies, with no atom moved, and its figures aren't given here."]}, "run_times": {"this_calculation": ["The learned potential PET-MAD, relaxations and nudged elastic bands for an interstitial's hops, then single points of the smaller cell in PET-OMat (137 atoms, at least 3 paths, minima and saddles relaxed again with 273 atoms): 5.2 h on 16 vCPUs (AMD EPYC).", "The learned potential PET-OMat, relaxations and nudged elastic bands for an interstitial's hops, then single points of the smaller cell in PET-MAD (137 atoms, at least 7 paths, minima and saddles relaxed again with 273 atoms): 5.2 h on 16 vCPUs (Intel Xeon).", "Together these used 166 vCPU-hours."]}}